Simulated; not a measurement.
{"formula": "BAs", "space_group": "F-43m", "property": "a dopant's or impurity's charge states, levels and formation energy", "of": {"defect": "interstitial Fe"}, "series": ["Guests between the atoms in BAs (F-43m)", "Fe between the atoms in different crystals"], "results": {"r²SCAN": {"method": {"name": "r²SCAN supercell at one k-point, searched from several starting structures in PBEsol, corrected for its size, and set against HSE06's band edges, with the energies of the states that are stable or nearly so from a larger supercell of 128 atoms at four k-points", "program": "VASP 6.6.1 for the supercells and the alignment of the band edges, and our DFT code for the host's permittivities, gap in HSE06 and competing phases, with our own scripts for the search, the relaxations and the size correction", "known_error": "As it's run here, against 10 measured levels of interstitials (all in Si or Ge), this method was 0.08 eV off on average, or 7% of the gap (18% at worst), where guessing mid-gap is 27% off. Any that it didn't find in the gap (2) count as at its edge. That passed our mark. The tests of the method as it's run here weren't blind: the calculation, and our rules for which values count, were refined after results on those cases had been seen, though nothing was fitted to them. Formation energies were checked only for 8 interstitial 3d metals in Si, and were 0.43 eV (16%) from measured ones on average, and mostly too low.", "formation_energies": "They are VASP's, all lowered by 0.04 eV, which is our DFT code's difference from it on single points at a charge of 0, each with its own elements. That is because VASP's PAW files here are lighter."}, "values": {"host_band_gap_in_HSE06_eV": 1.83, "stable_charges": [1, 0], "transition_levels": [{"charges": "+1/0", "above_valence_band_eV": 0.44, "below_conduction_band_eV": 1.39}], "formation_energy_with_fermi_level_at_valence_band_top_eV": {"+2": 3.85, "+1": 3.2, "0": 3.64, "-1": 5.9}, "formation_energy_with_fermi_level_in_mid_gap_eV": 3.64, "growth_for_these_energies": {"favours_the_defect": "most", "chemical_potentials_from_elements_at_0_K_eV": {"Fe": -0.39}, "in_equilibrium_with": ["the phases into which the crystal would decompose, in its place", "elemental As", "solid FeAs₂ from the Materials Project"]}, "unpaired_electrons": {"+1": 3, "0": 2}, "capture_of_a_carrier": {"check_of_the_relaxation_energy": {"method": "r²SCAN in VASP, on its own structures, corrected for each cell's size", "in_the_first_supercell_at_one_k_point_eV": 0.08, "in_128_atoms_with_four_k_points_eV": 0.08}, "charge_before": 1, "captures": "electron", "zero_phonon_line_eV": 1.39, "relaxation_energy_eV": 0.08, "mean_phonon_energy_meV": null, "huang_rhys_factor": null, "classical_barrier_to_nonradiative_capture_eV": null, "emission_peak_if_radiative_eV": 1.31, "emission_width_at_300_K_eV": 0.15}}, "bader_charges": {"method": "Bader's partition of r²SCAN's density in our DFT code, on VASP's structures and spins, in units of e. They are usually much smaller than formal charges.", "by_the_cell's_charge": {"+1": {"guest": 0.55, "nearest_neighbours": [{"element": "B", "count": 4, "mean_charge": 0.04, "in_the_perfect_crystal": 0.21}, {"element": "As", "count": 6, "mean_charge": -0.24, "in_the_perfect_crystal": -0.21}]}, "0": {"guest": 0.38, "nearest_neighbours": [{"element": "B", "count": 4, "mean_charge": 0.08, "in_the_perfect_crystal": 0.21}, {"element": "As", "count": 6, "mean_charge": -0.26, "in_the_perfect_crystal": -0.21}]}}}, "second_code": {"method": "Our DFT code repeated the stable states in r²SCAN as single points on VASP's structures and spins, with its own PAW files and its own energies of the elements. It then searched each for a lower electronic state, with the spin free and the atoms held. The structures, the band edges, any change in a larger supercell and any hydrogen-like estimate are taken from the first calculation, so those aren't checked.", "levels_above_valence_band": {"(+1/0)": {"VASP_eV": 0.44, "dft_eV": 0.45, "difference_as_percent_of_the_gap": 0.4}}, "formation_energy_from_the_elements_in_mid_gap": {"VASP_eV": 3.28, "dft_eV": 3.25, "difference_as_percent": -1.2}, "search_by_charge": {"+1": "It found no state more than 0.05 eV lower.", "0": "It found no state more than 0.05 eV lower."}}}, "HSE06": {"method": {"name": "HSE06 supercell at one k-point, with the atoms relaxed from where r²SCAN left them after a search in PBEsol, and corrected for its size, with r²SCAN's changes of energy in a larger supercell of 128 atoms at four k-points", "program": "Our DFT code, after the semilocal runs in VASP 6.6.1, with our own scripts for the search, the relaxations and the size correction", "known_error": "As it's run here, against 9 measured levels of interstitials (all in Si or Ge), this method was 0.13 eV off on average, or 12% of the gap (28% at worst), where guessing mid-gap is 26% off. Any that it didn't find in the gap (2) count as at its edge. That missed our pass mark, since it lacked over a fifth of the levels. It gave no value for 1 more. The tests of the method as it's run here weren't blind: the calculation, and our rules for which values count, were refined after results on those cases had been seen, though nothing was fitted to them."}, "values": {"host_band_gap_eV": 1.83, "stable_charges": [1, 0], "transition_levels": [{"charges": "+1/0", "above_valence_band_eV": 0.67, "below_conduction_band_eV": 1.16}]}}, "DD-RSH-CAM": {"method": {"name": "DD-RSH-CAM supercell at one k-point, with the atoms relaxed from where r²SCAN left them after a search in PBEsol, and corrected for its size, with r²SCAN's changes of energy in a larger supercell of 128 atoms at four k-points", "program": "Our DFT code, after the semilocal runs in VASP 6.6.1, with our own scripts for the search, the relaxations and the size correction", "known_error": "As it's run here, against 9 measured levels of interstitials (all in Si or Ge), this method was 0.23 eV off on average, or 20% of the gap (54% at worst), and mostly too high, where guessing mid-gap is 26% off. Any that it didn't find in the gap (2) count as at its edge. That missed our pass mark, since it lacked over a fifth of the levels. It gave no value for 1 more. The tests of the method as it's run here weren't blind: the calculation, and our rules for which values count, were refined after results on those cases had been seen, though nothing was fitted to them."}, "values": {"host_band_gap_eV": 1.79, "stable_charges": [2, 1, 0], "transition_levels": [{"charges": "+2/+1", "above_valence_band_eV": 0.0, "below_conduction_band_eV": 1.79}, {"charges": "+1/0", "above_valence_band_eV": 1.19, "below_conduction_band_eV": 0.6}], "capture_of_a_carrier": {"charge_before": 0, "captures": "hole", "zero_phonon_line_eV": 1.19, "relaxation_energy_eV": 0.08, "mean_phonon_energy_meV": null, "huang_rhys_factor": null, "classical_barrier_to_nonradiative_capture_eV": null, "emission_peak_if_radiative_eV": 1.11, "emission_width_at_300_K_eV": 0.15}}}}, "formation_energy_from_the_elements_in_mid_gap": {"about": "The guest comes from its element at 0 K, and any atom that it replaces returns to its own, so no compound limits their chemical potentials. The Fermi level is in the middle of HSE06's gap, and each method has its own lowest charge there. The elements have r²SCAN's structures and magnetic orders in each method, but for weak moments and moves worth under 0.05 eV, and any change that r²SCAN found in a larger supercell is added in each. Unless it's noted otherwise, the r²SCAN and rev-vdW-DF2 values are VASP's, shifted by our DFT code's difference from it on single points in r²SCAN. The HSE06 value comes from the same code and supercells as its levels, with no dispersion forces. The rev-vdW-DF2 value comes from single points in VASP on r²SCAN's structures and spins, at each charge within 0.5 eV of the lowest in r²SCAN. HSE06's and rev-vdW-DF2's formation energies haven't been checked against measurements. HSE06's value rests on elemental Fe, and a hybrid is poorly suited to a magnetic metal.", "r²SCAN": {"program": "VASP, shifted towards our DFT code", "charge": 0, "energy_eV": 3.25}, "HSE06": {"program": "our DFT code", "charge": 0, "energy_eV": 3.22, "by_charge_with_fermi_level_at_valence_band_top_eV": {"+1": 2.56, "0": 3.22}}, "rev-vdW-DF2": {"program": "VASP, shifted towards our DFT code", "charge": 0, "energy_eV": 3.11}, "agreement": {"on_the_sign": "they agree", "spread_eV": 0.14, "spread_as_percent_of_the_mean_size": 4}}, "explaining_quantities": {"about": "These are for the first supercell, and the charges that came out stable, except those whose energy is only an estimate. Each functional relaxes from the last one's structure, and stops once it's predicted to gain under 8 meV more (16 in r²SCAN, after its first step), so distances may be a few hundredths of an Å off its own minimum, or still the last one's. One k-point can split bonds that should be equal, by as much as 6% for a soft centre in a narrow gap, and so a splitting of that size doesn't show a real distortion. A guest's move off its site may be false too. Orbitals are Kohn–Sham ones at the supercell's one k-point, which misses the band edges, and count from that functional's own valence-band top with no correction for the cell's charge, so they aren't transition levels. The nearest atoms needn't all be bonded.", "host_band_edges_on_r²SCAN's_structure_with_the_mean_potentials_aligned": {"r²SCAN": {"valence_band_top_eV": 0.0, "conduction_band_bottom_eV": 1.37}, "HSE06": {"valence_band_top_eV": -0.3, "conduction_band_bottom_eV": 1.52}}, "host_static_permittivity_in_r²SCAN_principal_values": [9.4, 9.4, 9.4], "r²SCAN": {"moments_and_shares": "within VASP's atomic spheres", "by_charge": {"+1": {"no_atom_moved_in_this_functional": true, "nearest_atoms_Å": {"B": [2.08, 2.08, 2.12, 2.12], "As": [2.44, 2.48, 2.48, 2.48, 2.48, 2.5]}, "largest_move_of_a_host_atom_Å": 0.1, "the_cell's_moment_μB": 3, "moment_on_the_guest_μB": 2.32, "highest_filled_orbital": {"eV": -0.15, "percent_on_the_guest": 57}, "lowest_empty_orbital": {"eV": 0.49, "percent_on_the_guest": 55}}, "0": {"no_atom_moved_in_this_functional": true, "nearest_atoms_Å": {"B": [2.08, 2.08, 2.12, 2.14], "As": [2.44, 2.46, 2.46, 2.46, 2.47, 2.49]}, "largest_move_of_a_host_atom_Å": 0.08, "the_cell's_moment_μB": 2, "moment_on_the_guest_μB": 1.82, "highest_filled_orbital": {"eV": 0.3, "percent_on_the_guest": 54}, "lowest_empty_orbital": {"eV": 1.87, "percent_on_the_guest": 39}}}}, "HSE06": {"moments_and_shares": "Hirshfeld's and Voronoi's, in our DFT code", "by_charge": {"+1": {"nearest_atoms_Å": {"B": [2.09, 2.09, 2.14, 2.15], "As": [2.45, 2.49, 2.49, 2.49, 2.49, 2.51]}, "largest_move_of_a_host_atom_Å": 0.11, "the_cell's_moment_μB": 3, "moment_on_the_guest_μB": 2.49, "highest_filled_orbital": {"eV": -0.34, "percent_on_the_guest": 4}, "lowest_empty_orbital": {"eV": 1.53, "percent_on_the_guest": 36}}, "0": {"no_atom_moved_in_this_functional": true, "nearest_atoms_Å": {"B": [2.08, 2.08, 2.12, 2.14], "As": [2.44, 2.46, 2.46, 2.46, 2.47, 2.49]}, "largest_move_of_a_host_atom_Å": 0.08, "the_cell's_moment_μB": 2, "moment_on_the_guest_μB": 1.91, "highest_filled_orbital": {"eV": 0.28, "percent_on_the_guest": 38}, "lowest_empty_orbital": {"eV": 2.43, "percent_on_the_guest": 4}}}}, "DD-RSH-CAM": {"moments_and_shares": "Hirshfeld's and Voronoi's, in our DFT code", "by_charge": {"+2": {"nearest_atoms_Å": {"B": [2.14, 2.14, 2.14, 2.14], "As": [2.48, 2.5, 2.5, 2.51, 2.51, 2.53]}, "largest_move_of_a_host_atom_Å": 0.12, "the_cell's_moment_μB": 4, "moment_on_the_guest_μB": 3.29, "highest_filled_orbital": {"eV": -0.47, "percent_on_the_guest": 1}, "lowest_empty_orbital": {"eV": 1.23, "percent_on_the_guest": 32}}, "+1": {"nearest_atoms_Å": {"B": [2.09, 2.09, 2.17, 2.17], "As": [2.47, 2.49, 2.49, 2.49, 2.49, 2.5]}, "largest_move_of_a_host_atom_Å": 0.12, "the_cell's_moment_μB": 3, "moment_on_the_guest_μB": 2.81, "highest_filled_orbital": {"eV": -0.26, "percent_on_the_guest": 38}, "lowest_empty_orbital": {"eV": 1.96, "percent_on_the_guest": 20}}, "0": {"nearest_atoms_Å": {"B": [2.08, 2.08, 2.12, 2.13], "As": [2.46, 2.48, 2.48, 2.48, 2.49, 2.51]}, "largest_move_of_a_host_atom_Å": 0.09, "the_cell's_moment_μB": 2, "moment_on_the_guest_μB": 2.55, "highest_filled_orbital": {"eV": 0.64, "percent_on_the_guest": 36}, "lowest_empty_orbital": {"eV": 2.37, "percent_on_the_guest": 2}}}}}, "structure": {"host": {"relaxed_in": "r²SCAN", "relaxed_by": "our DFT code", "cell": {"a": 4.784}, "sites": [["B", "4a", 0, 0, 0], ["As", "4c", 0.25, 0.25, 0.25]], "starting_structure": "a measured one from the Crystallography Open Database"}, "defect_in_r²SCAN": {"supercell_vectors_Å": [[-7.177, 0.0, 7.177], [0.0, 7.177, 7.177], [-7.177, 7.177, 0.0]], "the_16_nearest_atoms_from_the_guest_by_charge_Å": {"+1": [["B", -1.19, 1.19, -1.22], ["B", 1.19, -1.19, -1.22], ["B", -1.24, -1.24, 1.19], ["B", 1.24, 1.24, 1.2], ["As", 0.0, 0.0, 2.44], ["As", -2.48, -0.02, 0.0], ["As", 2.48, 0.01, 0.0], ["As", 0.02, 2.48, 0.0], ["As", -0.02, -2.48, 0.0], ["As", 0.0, 0.0, -2.5], ["B", -1.21, 1.21, 3.58], ["B", 1.21, -1.21, 3.58], ["B", -3.6, 1.21, 1.2], ["B", -1.21, 3.6, 1.2], ["B", 3.6, -1.21, 1.2], ["B", 1.21, -3.6, 1.2]], "0": [["B", -1.21, 1.21, -1.18], ["B", 1.2, -1.22, -1.18], ["B", 1.21, 1.21, 1.25], ["B", -1.22, -1.22, 1.26], ["As", 0.0, -0.01, -2.44], ["As", 2.46, 0.0, 0.02], ["As", 0.0, 2.46, 0.02], ["As", -2.46, -0.01, 0.02], ["As", -0.01, -2.47, 0.02], ["As", -0.01, -0.01, 2.49], ["B", 1.2, 1.2, -3.57], ["B", -1.21, -1.21, -3.57], ["B", 3.59, 1.2, -1.18], ["B", 1.21, 3.59, -1.18], ["B", -3.6, -1.21, -1.18], ["B", -1.21, -3.6, -1.18]]}}}, "notes": {"on all the methods": ["Charges from +4 to −2 were calculated, in a supercell of 54 atoms whose images lie 10.1 Å apart. There, at one mean-value k-point, away from Γ, VASP relaxed 55 defect structures with PBEsol, and then, with r²SCAN, the best at each charge that the defect held. A relaxation stops, often at its first step in the second functional, once it is predicted to gain under 4 meV more in the first or 8 meV in the second (16 after its first step), and that gain is counted. One that runs out of steps may have up to 50 meV left. The size correction (after Kumagai and Oba) uses a static permittivity of 9.4. Of the structures in PBEsol, 20 began from random places, at charges of +1, 0 and −1. Where PBEsol left other forms near the best there, the lowest few were relaxed in r²SCAN too. That stage found no clearly lower state that is counted.", "Only its likeliest places and some random ones were calculated, so a lower one may have been missed.", "A guest that takes a host atom's site, and leaves that atom between the others, can count as this defect too, but the search often misses such forms. The values aren't compared with those of the two as separate defects, which may cost less.", "Only the nearest neighbours are listed, so longer bonds may be left out.", "Every value leaves out spin–orbit coupling, which in r²SCAN narrows the host's gap by 0.07 eV (5%).", "The host was relaxed with its symmetry kept. On a coarser k-mesh that both codes took, VASP's gap with the supercell's PAW files differs from our DFT code's in HSE06 by +0.004 eV (+0.2%), and in DD-RSH-CAM by +0.047 eV (+2.6%). The conduction-band bottom is set by our DFT code's gap, so depths below it from VASP's cells would change by as much against VASP's own.", "DD-RSH-CAM's share of exact exchange comes from the electronic permittivity in r²SCAN, and wasn't made self-consistent. Fitted to the screening in the random-phase approximation on r²SCAN's bands, its inverse range is 1.37 Å⁻¹.", "The search can still miss a lower structure. In 91 settled defects of a random sample, twelve further random starting structures at each charge that they held lowered the least energy at some Fermi level by over 0.1 eV in 11, in r²SCAN's first supercell. The median of those falls was 0.4 eV (17% of the gap), and the largest 1.9 eV. Counting unstable charges too, 27 of 424 states fell by over 0.1 eV. This record's values include no such further random structures.", "To scale any error here, 0.1 eV is 5.5% of this crystal's gap in HSE06. The tests and other runs of ours that the methods' notes cite mostly used earlier builds of the programs."], "on r²SCAN": ["Aligned by the mean electrostatic potential, HSE06's valence-band top lies 0.30 eV below r²SCAN's, and its conduction-band bottom 0.15 eV above r²SCAN's, whose gap is 1.37 eV with the supercell's settings. Unless it is said below, a deep level stays put while those edges move, so its depth changes by that edge's shift.", "With r²SCAN, VASP also relaxed the states that are stable or nearly so in a larger supercell, of 128 atoms whose images lie 13.5 Å apart, and corrected them likewise. That changed their energies by +0.01 eV at +1 and −0.06 eV at 0. In that cell they and the perfect crystal were last relaxed with four k-points in place of one, which by itself changed their energies by up to 0.05 eV. The results include those changes, while the structures and the relaxation that follows a capture are the first cell's. Any other charge takes the change of the nearest one that was repeated. Counting from the valence-band top, the first cell alone gave (+1/0) at 0.51 eV.", "No negative state was found to be stable in the gap (though the crossing (0/−1) lies only 0.43 eV inside the conduction band).", "At a charge of +1, with three unpaired electrons and 83% of the atoms' spin on one Fe, it has 4 B at 2.08 to 2.12 Å and 6 As at 2.44 to 2.50 Å. At a charge of 0, with two unpaired electrons and 84% of the atoms' spin on one Fe, it has 4 B at 2.08 to 2.14 Å and 6 As at 2.44 to 2.49 Å.", "These energies put the crystal 23 meV per atom above its competing phases of other formulas, which is within the functional's error, so it is taken as level with them, which narrows the chemical potentials' range or fixes them. From its element at 0 K, whatever else that would form, it costs 0.39 eV less.", "At a charge of +1 the defect can capture an electron from the conduction-band bottom, which frees 1.39 eV. The atoms then move, by 0.8 amu^½ Å in mass-weighted distance, and give 0.08 eV to phonons, so the emission peaks at 1.31 eV. They relax too little within the cell for the phonons' energy to be told from noise, but by a classical estimate the band is 0.15 eV wide at half its height at 300 K. As it came, that energy is 52 meV, for a Huang–Rhys factor of 1.5, which is only for information. The two states' parabolas cross 5.4 eV up, which is the classical barrier to capture without light. Any error in HSE06's gap passes into these energies. This isn't the light of a transition within Fe's own d or f shells, which wasn't calculated. With so little relaxation the barrier can't be told from noise either. In our tests of an earlier version of this method in GaN, emission peaks were 0.15 to 0.9 eV too low, or 4 to 26% of its gap.", "Where Fe has a partly filled d or f shell, its levels are less sure, since r²SCAN misplaces such a shell.", "With the Fermi level at the valence-band top, the formation energy is 8.65 eV at a charge of −2. By these runs that charge is never stable, and in a larger cell the defect may not keep it.", "No formation energy is given at a charge of +4 or +3, where the spin that lay lowest in PBEsol had some of its charge in a band, so that the one that was kept may be an excited state.", "At a charge of +2, where it isn't stable, the last carriers may be the band's own, which only so small a cell holds near the defect.", "The chemical potentials rest on energies at 0 K in r²SCAN, by our DFT code, of the elements, the host and any competing phases, each relaxed within its symmetry and searched for lower magnetic states in small cells. Those phases were picked from lists of known and predicted crystals by earlier calculations and learned potentials' estimates, so one may have been missed. Unmeasured cells that seem to be only the host with a little of the guest weren't counted."], "on HSE06": ["Our DFT code then relaxed the perfect cell and nine of the defect's structures in HSE06, on the same lattice. The perfect cell's atoms hardly moved. The valence-band top is the perfect cell's highest level, moved by HSE06's step from its k-point to the true top, and the gap of 1.8 eV is HSE06's by our DFT code.", "At each structure's end our DFT code searched for a lower electronic state, with the net spin free. The atoms were held in that search, so it can miss a state that is lower only once they have moved. At a charge of −2 it found a state 0.21 eV lower, with a net moment of 2.0 μB, which isn't counted, since a carrier is in a band or a wide orbital there, which gains too much by exchange with itself in so small a cell.", "With r²SCAN, VASP also relaxed the states that are stable or nearly so in a larger supercell, of 128 atoms whose images lie 13.5 Å apart, and corrected them likewise. That changed their energies by +0.01 eV at +1 and −0.06 eV at 0. In that cell they and the perfect crystal were last relaxed with four k-points in place of one, which by itself changed their energies by up to 0.05 eV. HSE06 wasn't run in that cell, and its energies at those charges are given the same changes. Any other charge takes the change of the nearest one that was repeated.", "No negative state was found to be stable in the gap.", "Counting from the valence-band top, the study from r²SCAN's energies, in the same gap, has (+1/0) at 0.44 eV.", "At a charge of +1, with three unpaired electrons and 83% of the atoms' spin on one Fe, it has 4 B at 2.09 to 2.15 Å and 6 As at 2.45 to 2.51 Å. At a charge of 0, with two unpaired electrons and 88% of the atoms' spin on one Fe, it has 4 B at 2.08 to 2.14 Å and 6 As at 2.44 to 2.49 Å.", "In HSE06 some of the charge is in a band at a charge of +4, +3 and −1, so those are left out.", "The defect's own relaxation in HSE06 gained 0.03 eV at +2, 0.02 eV at +1, 0.00 eV at 0 and 0.01 eV at −2.", "By the forces that set off that motion, the phonons' mean energy is 50 meV, and so the Huang–Rhys factor is 2.0. That makes the band 0.17 eV wide at half its height in the cold, and 0.19 eV at 300 K. The two states' parabolas cross 2.9 eV up, which is the classical barrier to capture without light. Any error in HSE06's gap passes into these energies. Stiff modes rule the phonons' mean energy, so the Huang–Rhys factor is a lower bound. This isn't the light of a transition within Fe's own d or f shells, which wasn't calculated. This hybrid's light, as it's calculated here, wasn't checked against measurement.", "Where Fe has a partly filled d or f shell, its levels are less sure, since its starting structures and spins come from semilocal functionals, and a hybrid too can misplace such a shell."], "on DD-RSH-CAM": ["Our DFT code then relaxed the perfect cell and nine of the defect's structures in DD-RSH-CAM, on the same lattice. The perfect cell's atoms hardly moved. The valence-band top is the perfect cell's highest level, moved by DD-RSH-CAM's step from its k-point to the true top, and the gap of 1.8 eV is DD-RSH-CAM's by our DFT code. DD-RSH-CAM's share of exact exchange falls from 100% at short range to 11% at long range, which is the inverse of the crystal's electronic permittivity, and is half way between at 0.3 Å.", "At each structure's end our DFT code searched for a lower electronic state, with the net spin free. The atoms were held in that search, so it can miss a state that is lower only once they have moved. At a charge of −2 it found a state 1.80 eV lower, with a net moment of 2.0 μB, which isn't counted, since a carrier is in a band or a wide orbital there, which gains too much by exchange with itself in so small a cell.", "With r²SCAN, VASP also relaxed the states that are stable or nearly so in a larger supercell, of 128 atoms whose images lie 13.5 Å apart, and corrected them likewise. That changed their energies by +0.01 eV at +1 and −0.06 eV at 0. In that cell they and the perfect crystal were last relaxed with four k-points in place of one, which by itself changed their energies by up to 0.05 eV. DD-RSH-CAM wasn't run in that cell, and its energies at those charges are given the same changes. Any other charge takes the change of the nearest one that was repeated.", "As the Fermi level rises through the gap, the defect's charge goes from +2 to +1, then 0. (+2/+1) lies 0.00 eV above the valence-band top and 1.79 eV below the conduction-band bottom. (+1/0) lies 1.19 eV above the valence-band top and 0.60 eV below the conduction-band bottom. No negative state was found to be stable in the gap.", "Counting from the valence-band top, the study from r²SCAN's energies, in HSE06's gap of 1.8 eV, has (+1/0) at 0.44 eV. That puts (+1/0) 1.39 eV below HSE06's conduction-band bottom.", "At a charge of +2, with four unpaired electrons and 82% of the atoms' spin on one Fe, it has 4 B at 2.14 Å and 6 As at 2.48 to 2.53 Å. At a charge of +1, with three unpaired electrons and 92% of the atoms' spin on one Fe, it has 4 B at 2.09 to 2.17 Å and 6 As at 2.47 to 2.50 Å. At a charge of 0, with two unpaired electrons and 81% of the atoms' spin on one Fe, it has 4 B at 2.08 to 2.13 Å and 6 As at 2.46 to 2.51 Å.", "In DD-RSH-CAM some of the charge is in a band at a charge of +4, +3 and −1, so those are left out.", "The defect's own relaxation in DD-RSH-CAM gained 0.10 eV at +2, 0.06 eV at +1, 0.02 eV at 0 and 0.10 eV at −2.", "At a charge of 0 the defect can capture a hole from the valence-band top, which frees 1.19 eV. The atoms then move, by 0.7 amu^½ Å in mass-weighted distance, and give 0.08 eV to phonons, so the emission peaks at 1.11 eV. They relax too little within the cell for the phonons' energy to be told from noise, but by a classical estimate the band is 0.15 eV wide at half its height at 300 K. As it came, that energy is 61 meV, for a Huang–Rhys factor of 1.3, which is only for information. The two states' parabolas cross 3.8 eV up, which is the classical barrier to capture without light. Any error in DD-RSH-CAM's gap passes into these energies. This isn't the light of a transition within Fe's own d or f shells, which wasn't calculated. With so little relaxation the barrier can't be told from noise either. This hybrid's light, as it's calculated here, wasn't checked against measurement.", "Where Fe has a partly filled d or f shell, its levels are less sure, since its starting structures and spins come from semilocal functionals, and a hybrid too can misplace such a shell. That near the valence-band top, and at so high a charge, (+2/+1) may not lie in the gap at all, given the error of the correction for the cell's size."]}, "run_times": ["HSE06 single point, with a search for lower states, in our DFT code, 2 runs (54 to 55 atoms): 194 to 219 s each on 8 vCPUs (AMD EPYC, Intel Xeon).", "HSE06 relaxation, with a search for lower states, in our DFT code, 10 runs (54 to 55 atoms): 96 to 2,049 s each on 8 vCPUs (Intel Xeon).", "HSE06 band edges of the host in our DFT code (2 atoms): 6 s on 16 vCPUs (AMD EPYC).", "DD-RSH-CAM single point, with a search for lower states, in our DFT code, 2 runs (54 to 55 atoms): 594 to 2,299 s each on 8 vCPUs (Intel Xeon).", "DD-RSH-CAM relaxation, with a search for lower states, in our DFT code, 10 runs (54 to 55 atoms): 100 to 3,862 s each on 8 vCPUs (Intel Xeon).", "DD-RSH-CAM band edges of the host in our DFT code (2 atoms): 10 s on 16 vCPUs (AMD EPYC).", "HSE06 single point of a reference in our DFT code (1 atoms): 43 s on 8 vCPUs (AMD EPYC).", "r²SCAN single point, with a search for lower states, in our DFT code, 3 runs (54 to 55 atoms): 29 to 79 s each on 8 vCPUs (AMD EPYC).", "r²SCAN single point of a reference in our DFT code (1 atoms): 4 s on 8 vCPUs (AMD EPYC)."]}